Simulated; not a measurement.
{"formula": "Sr2In2Sn", "space_group": "C2/m", "property": "Mössbauer parameters", "of": {"nucleus": "119Sn"}, "method": {"name": "r²SCAN", "program": "dft", "known_error": "In our tests its isomer shifts missed 27 measured ones by 0.12 mm/s on average, and its splittings were typically a quarter off, and too large for tin(II)."}, "notes": ["The parameters are for atoms at rest. Velocities are for the γ ray of 23.87 keV. The splitting has the sign of eQVzz, for the excited level's tabulated quadrupole moment Q of −132 mb (Stone, IAEA, INDC(NDS)-0833, 2021).", "The isomer shift is against CaSnO₃ or SnO₂, from the density at the nucleus by a straight line that is fitted to the measured shifts of 27 sites. How well it ranks similar crystals hasn't been tested.", "Spin–orbit coupling is left out, which can move the gradients at and beside In and Sn. In our tests it moved some heavy elements' by next to nothing, and Bi's in Bi₂Se₃ by over half."], "structure": {"cell": {"a": 12.7, "b": 4.708, "c": 12.495, "beta": 115.97}, "sites": [["Sr", "4i", 0.0987, 0, 0.3953], ["Sr", "4i", 0.2889, 0, 0.8371], ["In", "4i", 0.0737, 0, 0.9432], ["In", "4i", 0.3767, 0, 0.3935], ["Sn", "4i", 0.4389, 0, 0.1918]], "relaxed_in": "r²SCAN", "starting_structure": "a calculated one from the Alexandria database"}, "values": {"sites": {"Sn": {"isomer_shift_mm_per_s": 1.91, "quadrupole_splitting_mm_per_s": 0.58, "Vzz_1e21_V_per_m2": -6.46, "asymmetry": 0.68, "Vzz_axis": "at 90° to its shortest bond (to In)"}}}, "ground_state": {"method": "r²SCAN", "program": "dft", "energy_above_hull_meV_per_atom": 98, "magnetic_order": "none"}, "notes_on_the_results": {"notes": ["By Löwdin's projections, Sn's valence shell holds 1.25 s and 2.93 p electrons, of which the p orbital along the axis of Vzz holds 1.09 electrons, and the two across it 0.92 each on average. These counts move charge from anions to cations, so they compare only between sites with like neighbours, and to about 0.03 electron. In our tests an imbalance of under 0.2 electron followed the gradient poorly. In a few test crystals an s electron was worth about +3.6 mm/s of shift, and a p electron −0.4."]}, "run_times": {"this_property": ["r²SCAN single point with electric field gradients, 2 runs (10 atoms): 13 s (540 k-points) and 26 s (1,152 k-points) on 16 vCPUs (AMD EPYC).", "r²SCAN single point (10 atoms, 288 k-points): 17 s on 16 vCPUs (AMD EPYC).", "Together these used 15 vCPU-minutes."]}}